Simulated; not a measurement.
{"title": "SiH₃CH₃(g) → SiH₂CH₃* + H*, at neighbouring atoms of two dimers in one row (bare Ge and bare Ge) on Si(001)-2×1", "sort": "dissociative adsorption", "process": "epitaxy on Si from the vapour, or its doping, pretreatment or contamination", "equation": "SiH₃CH₃(g) → SiH₂CH₃* + H*", "surface": "Si(001)-2×1: rows of dimers, eight to a cell. It is clean. The site is neighbouring atoms of two dimers in one row (Ge and Ge), which are bare. In the equation, * marks a group on the surface.", "molecules": ["methylsilane"], "series": [{"series": "dissociative adsorption, as the site's atoms change (reaction: SiH₃CH₃(g) → SiH₂CH₃* + H*; crystal: Si; face: (001)-2×1; cover of the other sites: none; site: neighbouring atoms of two dimers in one row)", "what_changes": "the site's atoms", "here": "at neighbouring atoms of two dimers in one row (bare Ge and bare Ge)"}, {"series": "dissociative adsorption, as the reaction changes (crystal: Si; face: (001)-2×1; cover of the other sites: none; at neighbouring atoms of two dimers in one row (bare Ge and bare Ge))", "what_changes": "the reaction", "here": "SiH₃CH₃(g) → SiH₂CH₃* + H*"}, {"series": "dissociative adsorption, as the site changes (reaction: SiH₃CH₃(g) → SiH₂CH₃* + H*; crystal: Si; face: (001)-2×1; cover of the other sites: none; site's atoms: Ge and Ge)", "what_changes": "the site", "here": "at neighbouring atoms of two dimers in one row (bare Ge and bare Ge)"}], "method": {"slab": "The slab has 7 atomic layers, and was built at the bulk's r²SCAN+rVV10 lattice constants. Its lowest two layers are held, as is the underside's ending of H. The top's reconstruction and cover were chosen, and weren't tested against others. For this record DFT relaxed all but the 64 held atoms of the slab's 144 (Ge₂Si₁₁₀H₃₂), in a periodic cell of 15.37 by 15.37 Å at 90° (2.36 nm²) that is 27.5 Å high.", "dft": "Plane-wave PAW DFT in our DFT code, with a cutoff of 510 eV (around which the plane waves fade out), the single k-point (0.25, 0.25), Gaussian smearing of 0.02 eV and a dipole correction. Each gas is one molecule in a box, at the same cutoff. Structures were converged on r²SCAN+rVV10's own forces, to 0.03 eV/Å unless a doubt says otherwise, by our optimiser, in which a learned potential only chooses the next point. Each energy is then a single point with a search for lower electronic states, magnetic ones included. The values in HSE06-D3(BJ), rev-vdW-DF2 and RPBE are such single points on r²SCAN+rVV10's structures, and not those methods' own minima or saddles. RPBE has no dispersion term, so can put a state that dispersion binds, as it does a large adsorbed molecule, far too high.", "search": "Paths were searched with the potential PET-MAD (PET-MAD-S 1.6, learned from r²SCAN without spin), with D3(BJ) added. From 2 choices of reacting atoms it relaxed 112 poses with the bonds half made, tried to climb from 21 of them to saddles, and drove the bonds from 10 other starts, and found 8 paths, repeats included. 3 of the lowest paths were then tried in DFT. The record gives one that runs downhill from the gas if there is one, and otherwise the lowest, preferring those without side reactions. Each saddle has a negative curvature in DFT, and was followed down on both sides. A lower path, or another reaction altogether, may exist. Any barrier between the gas and the path's start wasn't searched for in DFT.", "zero_point_terms": "They are harmonic, from the vibrations of 15 atoms at and around the reacting bonds, with all the others held. Each is for r²SCAN+rVV10's own states, and needn't suit a method whose value is between others.", "warnings": "The optimiser's points go through the program's interface for dynamics, which can warn of a trajectory's energy whenever the search jumps to an unrelated structure. A real change of electronic state at a given structure shows against its single point, and is then listed as a doubt."}, "known_errors": ["This sort of step missed our check against measurements. Against 3 measured activation energies of hydrides' and HCl's sticking on Si(001) and Ge(001), with zero-point terms added and the lowest of our mechanisms for each, r²SCAN+rVV10 was off by 0.33 eV on average (98% of their mean size), and too low in each. On the same structures the error was 0.26 eV (77%) in HSE06-D3(BJ), 0.21 eV (62%) in rev-vdW-DF2, 0.19 eV (57%) in RPBE. An apparent activation energy of sticking is only a rough measure of the saddle's energy from the gas.", "In 94 random steps of this kind, a second search with two to four times the tries found a path more than 0.1 eV lower, or one with no barrier, in 6, where barriers averaged 1.0 eV. Six slower ones hadn't ended, and neither search can find a mechanism that wasn't among its routes.", "On our structures, mostly of non-metals, VASP's single points repeated 133 of r²SCAN+rVV10's barriers to 0.008 eV on average (1% of their mean size), and 159 reaction energies to 0.012 eV (1%). A finer k-mesh moved such values by under 0.01 eV on average (under 1%), and by 0.17 eV at most.", "Energies are electronic ones, extrapolated to no smearing, with no zero-point, thermal or entropy terms and no spin–orbit coupling. They hold for this slab and coverage, and the slab's size wasn't varied for this case."], "doubts": ["Some of these results are doubtful; see the notes after them."], "reacting_bonds": {"site_and_mechanism": "SiH₂CH₃ goes to a surface Ge atom and H to the other", "bonds_to_form": ["Si145–Ge15", "H150–Ge11"], "bonds_to_break": ["Si145–H150"]}, "outcome": "One saddle was found on the path.", "values": [{"quantity": "barrier", "definition": "The energy of the saddle less that of the path's start.", "eV": {"r²SCAN+rVV10": 0.58, "HSE06-D3(BJ)": 0.67, "rev-vdW-DF2": 0.61, "RPBE": 0.67}, "agreement": "The slab's 3 methods with dispersion span 0.09 eV, or 16% of r²SCAN+rVV10's value.", "zero_point_term_to_add_eV": {"r²SCAN+rVV10": -0.06}}, {"quantity": "saddle's energy from the gas", "definition": "The energy of the saddle less that of the reactants apart. It's negative where the saddle lies below the gas's level.", "eV": {"r²SCAN+rVV10": 0.08, "HSE06-D3(BJ)": 0.06, "rev-vdW-DF2": 0.17, "RPBE": 0.73}, "agreement": "The slab's 3 methods with dispersion agree on the sign, and span 0.11 eV. RPBE, without dispersion, has the same sign as r²SCAN+rVV10.", "zero_point_term_to_add_eV": {"r²SCAN+rVV10": -0.04}}, {"quantity": "reverse barrier", "definition": "The energy of the saddle less that of the path's end.", "eV": {"r²SCAN+rVV10": 1.73, "HSE06-D3(BJ)": 1.75, "rev-vdW-DF2": 1.32, "RPBE": 1.33}, "agreement": "The slab's 3 methods with dispersion span 0.43 eV, or 25% of r²SCAN+rVV10's value.", "zero_point_term_to_add_eV": {"r²SCAN+rVV10": -0.07}}, {"quantity": "largest rise", "definition": "Each method's own largest rise from one state to a later one, between the reactants and the products, among the states that it calculated. In r²SCAN+rVV10 it's from the path's start to the saddle.", "eV": {"r²SCAN+rVV10": 0.58, "HSE06-D3(BJ)": 0.67, "rev-vdW-DF2": 0.61, "RPBE": 0.73}, "agreement": "The slab's 3 methods with dispersion span 0.09 eV, or 16% of r²SCAN+rVV10's value.", "zero_point_term_to_add_eV": {"r²SCAN+rVV10": -0.06}}, {"quantity": "adsorption energy", "definition": "The energy of the path's start less that of the reactants apart. It's negative where the gas binds, before it reacts. Only places near the reacting sites were searched.", "eV": {"r²SCAN+rVV10": -0.49, "HSE06-D3(BJ)": -0.61, "rev-vdW-DF2": -0.44, "RPBE": 0.06}, "agreement": "The slab's 3 methods with dispersion agree on the sign, and span 0.17 eV, or 35% of r²SCAN+rVV10's value. RPBE, without dispersion, has the opposite sign to r²SCAN+rVV10.", "zero_point_term_to_add_eV": {"r²SCAN+rVV10": 0.02}}, {"quantity": "reaction energy", "definition": "The energy of the path's end less that of the reactants apart. It's negative where the step releases energy. The product is the minimum in which this path ends, relaxed again from a start with unpaired spins, and may not be the lowest.", "eV": {"r²SCAN+rVV10": -1.65, "HSE06-D3(BJ)": -1.69, "rev-vdW-DF2": -1.15, "RPBE": -0.6}, "agreement": "The slab's 3 methods with dispersion agree on the sign, and span 0.54 eV, or 33% of r²SCAN+rVV10's value. RPBE, without dispersion, has the same sign as r²SCAN+rVV10.", "zero_point_term_to_add_eV": {"r²SCAN+rVV10": 0.03}}], "rate_constants": {"about": "log₁₀ of rates in s⁻¹ over one saddle at one site, by harmonic transition-state theory. Each takes its method's energies, and r²SCAN+rVV10's quantum vibrations of the atoms that the zero-point terms cover, with those under 50 cm⁻¹ raised to that. The spread is that of the methods with dispersion. It isn't the whole error, since tunnelling, other paths, anharmonic motion and the other atoms' entropy are left out. None is given where a barrier is too low for the theory, or from a molecule that the method binds by under 3kT. They haven't been checked against measurements, and aren't rates of growth or etching.", "tables": [{"of": "From the gas over the saddle. It's for a free site and an ideal gas at 1 Torr, and holds while adsorbed molecules mostly desorb again. None is given where they would mostly fill the site.", "rates": [{"celsius": 400, "log10_per_second": {"r²SCAN+rVV10": 1.0, "HSE06-D3(BJ)": 1.2, "rev-vdW-DF2": 0.4, "RPBE": -3.8}, "spread_in_decades": 0.8}, {"celsius": 600, "log10_per_second": {"r²SCAN+rVV10": 1.3, "HSE06-D3(BJ)": 1.4, "rev-vdW-DF2": 0.8, "RPBE": -2.4}, "spread_in_decades": 0.6}, {"celsius": 800, "log10_per_second": {"r²SCAN+rVV10": 1.5, "HSE06-D3(BJ)": 1.6, "rev-vdW-DF2": 1.1, "RPBE": -1.5}, "spread_in_decades": 0.5}, {"celsius": 1000, "log10_per_second": {"r²SCAN+rVV10": 1.7, "HSE06-D3(BJ)": 1.8, "rev-vdW-DF2": 1.3, "RPBE": -0.9}, "spread_in_decades": 0.5}]}, {"of": "From the path's start over the saddle. The molecule can desorb instead, so this doesn't rank gases by how readily they react.", "rates": [{"celsius": 400, "log10_per_second": {"r²SCAN+rVV10": 8.0, "HSE06-D3(BJ)": 7.3, "rev-vdW-DF2": 7.7, "RPBE": null}, "spread_in_decades": 0.7}, {"celsius": 600, "log10_per_second": {"r²SCAN+rVV10": 8.9, "HSE06-D3(BJ)": 8.4, "rev-vdW-DF2": 8.7, "RPBE": null}, "spread_in_decades": 0.5}, {"celsius": 800, "log10_per_second": {"r²SCAN+rVV10": 9.4, "HSE06-D3(BJ)": 9.0, "rev-vdW-DF2": 9.3, "RPBE": null}, "spread_in_decades": 0.4}, {"celsius": 1000, "log10_per_second": {"r²SCAN+rVV10": 9.9, "HSE06-D3(BJ)": 9.5, "rev-vdW-DF2": 9.7, "RPBE": null}, "spread_in_decades": 0.4}]}, {"of": "Backwards from the path's end over the saddle.", "rates": [{"celsius": 400, "log10_per_second": {"r²SCAN+rVV10": 0.1, "HSE06-D3(BJ)": -0.1, "rev-vdW-DF2": 3.2, "RPBE": 3.1}, "spread_in_decades": 3.3}, {"celsius": 600, "log10_per_second": {"r²SCAN+rVV10": 3.0, "HSE06-D3(BJ)": 2.9, "rev-vdW-DF2": 5.4, "RPBE": 5.3}, "spread_in_decades": 2.5}, {"celsius": 800, "log10_per_second": {"r²SCAN+rVV10": 4.8, "HSE06-D3(BJ)": 4.7, "rev-vdW-DF2": 6.7, "RPBE": 6.7}, "spread_in_decades": 2.0}, {"celsius": 1000, "log10_per_second": {"r²SCAN+rVV10": 6.0, "HSE06-D3(BJ)": 6.0, "rev-vdW-DF2": 7.7, "RPBE": 7.6}, "spread_in_decades": 1.7}]}]}, "notes": ["HSE06-D3(BJ)'s values are less sure, since the program warned of the surface before the step, the path's start, the saddle and the path's end (dispersion reference change)."], "states": {"about": "All of these are r²SCAN+rVV10's, unless a key names another method. An atom's number is its place in the cell, and a bonded neighbour is any atom within about 1.3 times the sum of the covalent radii, which at a saddle can be a mere contact. Energies count from the surface before the step, with any arriving gas far away. An imaginary wavenumber is from DFT's curvature along a direction that the optimiser's model gave, so its size is a lower limit. Stiff vibrations are the harmonic ones above 1300 cm⁻¹, of the atoms around the reacting bonds alone. Bader's charges are left out where their basins were doubtful, and on a slab with covalent bonds between like atoms, where their signs can mislead. Löwdin's are on another scale, and are too positive by the electrons that their orbitals miss, as their mean shows. Atoms' moments are Hirshfeld's. A slab's gap and edges are those of the whole thin slab at its k-points, surface states and underside included, so they aren't the material's own. Those points omit Γ, so they can overstate even the slab's gap, and serve only to compare states. Where a molecule has no bound empty level, its LUMO is a state of its box. The dipole is the whole cell's, and is positive where its positive end is on top.", "in_order": [{"state": "the surface before the step", "is": "a minimum", "bonded_neighbours_Å": {"Ge11": "Si27 2.38, Si23 2.38, Si12 2.41", "Ge15": "Si16 2.45, Si27 2.46, Si31 2.46"}, "loewdin_charges_e": {"Ge11": 0.17, "Ge15": -0.16, "mean of all atoms": 0.04}, "gap_eV": {"r²SCAN+rVV10": 0.61, "HSE06-D3(BJ)": 0.99}, "band_edges_from_the_vacuum_eV": {"r²SCAN+rVV10": {"highest_filled": -5.33, "lowest_empty": -4.73}, "HSE06-D3(BJ)": {"highest_filled": -5.49, "lowest_empty": -4.51}}, "dipole_e_Å": -0.3}, {"state": "the arriving gas", "is": "a molecule of SiCH₆", "lengths_Å": {"Si145–H150": 1.48}, "stiff_vibrations_per_cm": [1457, 1458, 2216, 2217, 2221, 3039, 3117, 3118], "bonded_neighbours_Å": {"Si145": "H152 1.48, H151 1.48, H150 1.48, C146 1.87", "H150": "Si145 1.48"}, "loewdin_charges_e": {"Si145": 0.74, "H150": -0.1, "mean of all atoms": 0.04}, "homo_lumo_gap_eV": {"r²SCAN+rVV10": 8.06, "HSE06-D3(BJ)": 8.33}}, {"state": "the path's start", "is": "a minimum", "energy_eV": -0.49, "lengths_Å": {"Si145–Ge15": 4.08, "H150–Ge11": 1.9, "Si145–H150": 1.54}, "stiff_vibrations_per_cm": [1437, 1440, 1877, 2237, 2262, 3024, 3105, 3110], "bonded_neighbours_Å": {"Ge11": "H150 1.90, Si27 2.39, Si23 2.40, Si12 2.46", "Ge15": "Si16 2.44, Si31 2.45, Si27 2.46", "Si145": "H151 1.48, H152 1.48, H150 1.54, C146 1.85", "H150": "Si145 1.54, Ge11 1.90"}, "loewdin_charges_e": {"Ge11": 0.16, "Ge15": -0.22, "Si145": 0.83, "H150": -0.1, "mean of all atoms": 0.04}, "gap_eV": {"r²SCAN+rVV10": 0.62, "HSE06-D3(BJ)": 1.0}, "dipole_e_Å": 0.1}, {"state": "the saddle", "is": "a saddle", "energy_eV": 0.08, "lengths_Å": {"Si145–Ge15": 2.8, "H150–Ge11": 1.77, "Si145–H150": 1.76}, "angles_deg": {"H150–Si145–Ge15": 74, "Si145–H150–Ge11": 168}, "imaginary_wavenumber_per_cm": 292, "stiff_vibrations_per_cm": [1332, 1441, 1443, 2143, 2185, 3013, 3091, 3108], "bonded_neighbours_Å": {"Ge11": "H150 1.77, Si27 2.37, Si23 2.44, Si12 2.49", "Ge15": "Si27 2.39, Si16 2.43, Si31 2.45, Si145 2.80", "Si145": "H151 1.49, H152 1.49, H150 1.76, C146 1.87, Ge15 2.80", "H150": "Si145 1.76, Ge11 1.77"}, "loewdin_charges_e": {"Ge11": 0.1, "Ge15": -0.15, "Si145": 0.71, "H150": -0.09, "mean of all atoms": 0.04}, "gap_eV": {"r²SCAN+rVV10": 0.59, "HSE06-D3(BJ)": 0.96}, "dipole_e_Å": -0.17}, {"state": "the path's end", "is": "a minimum", "energy_eV": -1.65, "lengths_Å": {"Si145–Ge15": 2.37, "H150–Ge11": 1.53, "Si145–H150": 4.03}, "stiff_vibrations_per_cm": [1437, 1444, 2066, 2196, 2207, 3006, 3089, 3101], "bonded_neighbours_Å": {"Ge11": "H150 1.53, Si27 2.39, Si23 2.39, Si12 2.45", "Ge15": "Si145 2.37, Si31 2.40, Si27 2.40, Si16 2.44", "Si145": "H152 1.49, H151 1.49, C146 1.87, Ge15 2.37", "H150": "Ge11 1.53"}, "loewdin_charges_e": {"Ge11": 0.04, "Ge15": -0.1, "Si145": 0.65, "H150": -0.01, "mean of all atoms": 0.04}, "moments_muB": {"cell": 0.0, "Si16": -0.56, "Si12": 0.56}, "gap_eV": {"r²SCAN+rVV10": 0.57, "HSE06-D3(BJ)": 0.93}, "dipole_e_Å": -0.1}]}, "structures": {"about": "Positions in Å of the reacting groups and the atoms that hold them, with the vacuum along +z. The slab is periodic in its plane, so two bonded atoms may be printed a cell apart. The minima and saddles are r²SCAN+rVV10's.", "the path's start": "Ge11 8.60 7.69 14.71; Si12 10.98 7.69 15.33; Ge15 8.28 11.55 15.38; Si16 10.57 11.52 14.55; Si23 7.80 5.63 13.77; Si27 7.79 9.74 13.79; Si31 7.78 13.36 13.80; Si145 7.56 8.29 17.71; C146 5.96 9.23 17.70; H147 5.95 9.95 16.87; H148 5.11 8.57 17.59; H149 5.86 9.80 18.63; H150 7.67 7.53 16.37; H151 8.77 9.13 17.81; H152 7.60 7.19 18.70", "the saddle": "Ge11 8.55 7.80 14.88; Si12 11.00 7.73 15.33; Ge15 8.32 11.36 15.16; Si16 10.66 11.48 14.52; Si23 7.78 5.71 13.89; Si27 7.80 9.65 13.58; Si31 7.75 13.36 13.85; Si145 7.54 9.97 17.46; C146 5.74 10.38 17.22; H147 5.60 11.38 16.82; H148 5.27 9.66 16.53; H149 5.21 10.30 18.17; H150 8.02 8.75 16.28; H151 8.31 11.00 18.20; H152 7.64 8.80 18.38", "the path's end": "Ge11 8.34 7.66 15.02; Si12 10.79 7.69 14.96; Ge15 8.41 11.54 15.07; Si16 10.85 11.56 14.93; Si23 7.80 5.68 13.80; Si27 7.78 9.62 13.77; Si31 7.78 13.44 13.74; Si145 7.45 11.62 17.24; C146 5.59 11.52 17.11; H147 5.20 12.36 16.52; H148 5.29 10.59 16.62; H149 5.13 11.56 18.10; H150 7.83 7.68 16.46; H151 7.88 12.90 17.87; H152 7.99 10.49 18.04"}, "notes_on_the_results": {"doubts": ["A further relaxation, which began with an unpaired electron on each lone dangling bond, lowered the path's end by 0.16 eV in r²SCAN+rVV10, and the values use that form. The way to it wasn't calculated, and any other state with two such bonds may be too high by about as much."]}, "run_times": ["relaxations with the learned potential PET-MAD and D3(BJ) (144 atoms): 35 s on 8 vCPUs (Intel Xeon).", "r²SCAN+rVV10 relaxation in our DFT code, with the learned potential PET-MAD choosing the steps, 7 runs (144 to 154 atoms): 76 to 664 s each on 16 vCPUs (AMD EPYC, Intel Xeon).", "r²SCAN+rVV10 single point in our DFT code, with a search for lower electronic states, 9 runs (144 to 152 atoms): 112 to 546 s each on 16 vCPUs (AMD EPYC, Intel Xeon).", "search for the step's paths with the learned potential PET-MAD and D3(BJ) (152 atoms): 4,583 s on 16 vCPUs (AMD EPYC).", "r²SCAN+rVV10 relaxation of a molecule in our DFT code, with the learned potential PET-MAD choosing the steps (8 atoms): 19 s on 8 vCPUs (AMD EPYC).", "r²SCAN+rVV10 single point of a molecule in our DFT code, with a search for lower electronic states (8 atoms): 18 s on 8 vCPUs (AMD EPYC).", "r²SCAN+rVV10 search for saddles and their ends in our DFT code, with the learned potential PET-MAD choosing the steps (152 atoms): 769 s on 16 vCPUs (AMD EPYC).", "rev-vdW-DF2 single point of a molecule in our DFT code, with a search for lower electronic states (8 atoms): 14 s on 8 vCPUs (AMD EPYC).", "RPBE single point of a molecule in our DFT code, with a search for lower electronic states (8 atoms): 9 s on 8 vCPUs (AMD EPYC).", "HSE06-D3(BJ) single point of a molecule in our DFT code, with a search for lower electronic states (8 atoms): 14 s on 8 vCPUs (AMD EPYC).", "rev-vdW-DF2 single point in our DFT code, with a search for lower electronic states (144 atoms): 62 s on 16 vCPUs (AMD EPYC).", "RPBE single point in our DFT code, with a search for lower electronic states (144 atoms): 46 s on 16 vCPUs (AMD EPYC).", "HSE06-D3(BJ) single point in our DFT code, with a search for lower electronic states (144 atoms): 23 s on one H200.", "rev-vdW-DF2 single points on 3 structures in our DFT code, with a search for lower electronic states (152 atoms): 2,749 s on 16 vCPUs (Intel Xeon).", "RPBE single points on 3 structures in our DFT code, with a search for lower electronic states (152 atoms): 1,612 s on 16 vCPUs (Intel Xeon).", "HSE06-D3(BJ) single points on 3 structures in our DFT code, with a search for lower electronic states (152 atoms): 2,957 s on 16 vCPUs (Intel Xeon).", "r²SCAN+rVV10 force constants by finite differences in our DFT code, 4 runs (144 to 152 atoms): 535 to 4,521 s each on 16 vCPUs (AMD EPYC, Intel Xeon).", "r²SCAN+rVV10 force constants by finite differences in our DFT code (8 atoms): 98 s on 8 vCPUs (AMD EPYC)."]}